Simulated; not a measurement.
{"formula": "Cs4PuO5", "space_group": "I4", "property": "band gap", "method": {"name": "HSE06, without phonons or spin–orbit coupling", "program": "dft", "known_error": "We have no test on such magnets, and in our tests on four magnetic dioxides of actinides HSE06 missed the measured gap by 0.3 eV on average."}, "notes": ["Whether the gap is direct is judged in the zone of the magnetic cell, which is twice as large as the crystal's primitive cell and folds its bands.", "Spin–orbit coupling, which is left out, splits a partly filled f shell, and may change this gap markedly.", "The remaining notes are on the crystal's structure and ground state.", "A partly filled 5f shell has several states in r²SCAN, and a calculation can end in one that is up to 0.1 eV per atom above the lowest, with another gap and another ranking of the magnetic orders.", "r²SCAN puts the filled 5f levels of plutonium too high and the empty ones too low, so the real gap may be much wider than r²SCAN's, as it was by 1.5 to 2 eV in our tests of three dioxides.", "r²SCAN+rVV10 can choose the wrong magnetic order, or give one to a crystal that really has none."], "caution": "The crystal's structure or ground state is in some doubt; see the notes after the results.", "structure": {"cell": {"a": 8.84, "c": 5.983}, "sites": [["Cs", "8c", 0.0892, 0.3001, 0], ["Pu", "2a", 0, 0, 0.4775], ["O", "2a", 0, 0, 0.1329], ["O", "8c", 0.0762, 0.2115, 0.503]], "relaxed_in": "r²SCAN+rVV10", "starting_structure": "a calculated one from the Alexandria database"}, "values": {"band_gap_eV": 3.11, "gap_type": "direct", "least_direct_gap_eV": 3.11, "band_gap_with_spin_orbit_eV": null}, "ground_state": {"method": "r²SCAN+rVV10", "program": "dft", "energy_above_hull_meV_per_atom": 15, "band_gap_eV": 1.34, "band_gap_with_spin_orbit_eV": 1.26, "magnetic_order": "antiferromagnetic"}, "notes_on_the_results": {"notes": ["HSE06 with spin–orbit coupling isn't set up here for magnets. The change that the coupling makes in r²SCAN+rVV10 would leave a gap of 3.03 eV, but what it does to this partly filled shell there needn't hold in HSE06.", "The remaining notes are on the crystal's structure and ground state.", "The ground state's moments on plutonium are the spins alone, without the orbital moments that spin–orbit coupling brings. The real moments on plutonium, and their order, may be quite different, or they may vanish."]}, "run_times": {"this_property": ["HSE06 single point with band energies, 2 runs (20 atoms, 18 k-points, bands at 6 k-points, spin-polarised): 12 to 14 min each on 16 vCPUs.", "PBEsol+U single point, 2 runs (20 atoms, 8 k-points, spin-polarised): 20 to 27 s each on 4 vCPUs (Intel Xeon).", "PBEsol+U search for the lowest filling of the orbitals (20 atoms, 8 k-points, spin-polarised, light settings): 2.2 min on 4 vCPUs (Intel Xeon).", "Together these used 7.2 vCPU-hours."]}}